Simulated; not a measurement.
{"formula": "Pr2USe5", "space_group": "Pnma", "property": "orbital make-up of the electronic states", "method": {"name": "r²SCAN+rVV10, with Löwdin's projections of the states", "program": "our DFT code", "known_error": "In our tests on 61 crystals, our DFT code and VASP agreed within 0.05 eV on a centre and 1 point on a share nine times in ten, but another choice of orbitals often changes a share by 10 to 60% of itself, and typically moves a centre by 0.1 eV, or by 0.3 for an early metal's d and 0.7 for a metal's p."}, "notes": ["Our DFT code projects the states on free atoms' orbitals, made orthogonal by Löwdin's method, and our own script averages over energy, so counts and shares are approximate.", "A shell's centre is the mean energy of the middle 80% of its filled states, over all its element's atoms, and its marks are the means around their 10% and 90% points. Its count includes its share of the bonds, so a formally empty shell has one too.", "In reality the 5f states of U are much changed by spin–orbit coupling and by correlation, which are left out, so their figures are only a rough guide.", "The shares of the highest filled and the lowest empty state are means over any states that are degenerate with them. Those within 0.3 eV can differ, since a flatter band nearby can outweigh that state.", "The rest of the states lies in shells that aren't named, such as most elements' outer s, or in no orbital, as between the atoms. Most metals' empty p shells aren't projected on, so their neighbours' counts and shares take in part of that weight.", "The d shells of Pr and U are wide enough to take in part of the neighbours' states, so their weight in the filled states can be too high.", "These states are calculated without spin–orbit coupling, which would split Se 4p.", "The remaining notes are on the crystal's structure and ground state.", "Pr is calculated as trivalent, with its 4f electrons held in the core, so their moment and levels are left out. Its PAW file is pslibrary's, regenerated with an added f projector that was set by agreement with VASP.", "A partly filled 5f shell has several states in r²SCAN, and a calculation can end in one that is up to 0.1 eV per atom above the lowest, with another gap and another ranking of the magnetic orders.", "The ground state's moments on uranium are the spins alone, without the orbital moments that spin–orbit coupling brings. The real moments on uranium, and their order, may be quite different, or they may vanish.", "r²SCAN puts the filled 5f levels of uranium too high and the empty ones too low, so the real gap may be much wider than r²SCAN's.", "r²SCAN+rVV10 can choose the wrong magnetic order, or give one to a crystal that really has none."], "caution": "The crystal's structure or ground state is in some doubt; see the notes after the results.", "values": {"filled_shells": {"Pr 5d": {"electrons_per_atom": 1.8, "centre_eV": null, "lower_mark_eV": null, "upper_mark_eV": -1.7}, "U 6d": {"electrons_per_atom": 2.4, "centre_eV": null, "lower_mark_eV": null, "upper_mark_eV": -1.8}, "U 5f": {"electrons_per_atom": 2.9, "centre_eV": -0.92, "lower_mark_eV": -2.6, "upper_mark_eV": -0.2}, "Se 4p": {"electrons_per_atom": 4.5, "centre_eV": -2.87, "lower_mark_eV": -4.5, "upper_mark_eV": -1.4}}, "shares_within_0.3_eV_of_the_valence_band_top_percent": {"U 5f": 72, "Se 4p": 21, "Pr 5d": 3, "U 6d": 2, "the rest": 2}, "shares_within_0.3_eV_of_the_conduction_band_bottom_percent": {"U 5f": 79, "Se 4p": 8, "Pr 5d": 6, "U 6d": 4, "the rest": 2}, "shares_of_the_highest_filled_state_percent": {"U 5f": 60, "Se 4p": 34, "U 6d": 2, "Pr 5d": 2, "the rest": 2}, "shares_of_the_lowest_empty_state_percent": {"U 5f": 63, "Pr 5d": 24, "U 6d": 5, "Se 4p": 4, "the rest": 4}}, "structure": {"cell": {"a": 12.394, "b": 8.493, "c": 7.883}, "sites": [["Pr", "8d", 0.1775, 0.0006, 0.0249], ["U", "4c", 0.4895, 0.25, 0.0752], ["Se", "4c", 0.2147, 0.25, 0.3043], ["Se", "4c", 0.3152, 0.25, 0.8304], ["Se", "4c", 0.4993, 0.25, 0.4575], ["Se", "8d", 0.094, 0.0437, 0.6647]], "relaxed_in": "r²SCAN+rVV10", "starting_structure": "a calculated one from the Materials Project"}, "ground_state": {"method": "r²SCAN+rVV10", "program": "our DFT code", "energy_above_hull_meV_per_atom": 0, "magnetic_order_without_4f_moments": "antiferromagnetic", "kind_of_order_is_decided_in_this_method": false}, "notes_on_the_results": {"notes": ["Part of Pr 5d lies far down, among the s bands, which pull its lower mark down to −10.7 eV, and can pull its centre too, which comes out at −3.70 eV, so neither is given as a value.", "Part of U 6d lies far down, among the s bands, which pull its lower mark down to −12.8 eV, and can pull its centre too, which comes out at −4.60 eV, so neither is given as a value.", "Energies are from the valence-band top, and states are counted down to −12 eV, or −17 for Pr 5d, U 6d and Se 4p. A shell may have gaps between its marks, so its centre is a mean and needn't be a level. Weight in a distant band can pull a mark far out, and the centre too.", "The remaining notes are on the crystal's structure and ground state.", "The magnetic order is undecided, since the lowest states are too close to rank with confidence.", "The gap depends on the order: in r²SCAN+rVV10 and on the same k-points, another state, with a net moment of 2.0 μB per formula unit, has a gap that is 0.09 eV narrower.", "A further run in VASP shows that spin–orbit coupling may open, close or invert a gap in the ground state."]}, "run_times": {"this_property": ["Our DFT code, r²SCAN+rVV10 single point with density of states (32 atoms, 48 k-points, 245-point k-mesh for the density of states, spin-polarised): 12 min on 16 vCPUs (AMD EPYC)."]}}